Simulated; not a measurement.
{"formula": "Ni4Al3Si", "space_group": "P4/mmm", "property": "optical response and colour of a metal", "method": {"name": "r²SCAN", "program": "dft", "known_error": "In our tests on 21 metals, its reflectance near 633 nm missed the measured one by 4 percentage points in the median, but by 19 to 28 in copper, TiN and AuAl₂, and in an earlier test by 38 in VN."}, "notes": ["The spectrum is that of independent particles, without local fields or spin–orbit coupling. The free electrons' damping isn't calculated, but taken as 0.1 eV. The transitions between bands are smeared by 0.1 eV, and their lifetimes, which would smooth peaks and dips, are left out.", "A reflectance is a flat surface's at normal incidence, and the colour is that of its mirror reflection in daylight. They and ε are means over polarisations. The film is free-standing and has that mean ε, and the sunlight is AM1.5G. The sphere is far smaller than the wavelength, and a value for a range is a mean over photon energy. The dip is the lowest clear local minimum from 390 to 750 nm, and its place is only rough.", "The lowest plasmon is taken as the first energy at which ε₁ rises through zero with an ε₂ under 2, or under 5 if that zero is sharp. The strongest peak of energy loss can lie far higher. Over 8 eV ε₁ often grazes zero, so the plasmon can be many eV wide, and another zero could have counted. Its energy hasn't been tested against measurement."], "values": {"unscreened_plasma_energy_of_free_electrons_eV": 6.52, "least_unscreened_plasma_energy_over_polarisations_eV": 6.0, "polarisation_of_plasmon_and_onset": "across c", "lowest_plasmon_eV": 18.92, "interband_onset_eV": null, "reflectance_percent": {"450 nm": 49, "550 nm": 45, "633 nm": 37, "650 nm": 36}, "permittivity_at_633_nm": {"ε1": 3.5, "ε2": 9.8}, "dip_in_reflectance": {"wavelength_nm": 670, "reflectance_percent": 35}, "interband_ε2": {"0.5 eV": 35, "0.75 eV": 12, "1 eV": 6.4, "1.25 eV": 4.8, "1.5 eV": 5.9, "2 eV": 9.9, "3 eV": 12, "5 eV": 8.9}, "colour_CIELAB": {"L*": 72, "a*": -3, "b*": -5, "C*": 6}, "sunlight_absorbed_by_an_opaque_piece_percent": 39, "daylight_through_a_10_nm_film_percent": 33, "width_of_hyperbolic_range_eV": 0.0, "absorption_of_a_small_sphere_in_water_um2_per_um3": {"400 to 700 nm": 18, "700 to 1350 nm": 10}, "mean_interband_ε2_from_800_to_2500_nm": 9.9}, "structure": {"cell": {"a": 2.839, "c": 11.413}, "sites": [["Ni", "2g", 0, 0, 0.1277], ["Ni", "2g", 0, 0, 0.3873], ["Al", "1c", 0.5, 0.5, 0], ["Al", "2h", 0.5, 0.5, 0.2525], ["Si", "1d", 0.5, 0.5, 0.5]], "relaxed_in": "r²SCAN", "starting_structure": "a calculated one from the Alexandria database"}, "ground_state": {"method": "r²SCAN", "program": "dft", "energy_above_hull_meV_per_atom": 25, "magnetic_order": "none"}, "notes_on_the_results": {"notes": ["The free electrons' plasma energy is 6.52 eV (6.8 across c and 6.0 along c). The plasmon is given for light polarised across c, where the crystal conducts best. That polarisation's ε₁ first rises through zero at 1.81 eV, but with an ε₂ of 8.3 that is too damped to count as a plasmon. The lowest zero that is sharp, or has little loss, is the plasmon at 18.92 eV.", "Up to 8 eV, the mean ε₂ of the transitions between bands has local peaks of 15 at 2.7 eV, 12 at 4.6 eV and 12 at 6.0 eV. For light polarised across c, the ε₂ of the transitions between bands is already over 1 at 0.3 eV, the lowest energy that is looked at, so no onset is given. A clear window, in which it stays under 1 just above the plasmon, is looked for only where the plasmon lies under 5 eV.", "At 633 nm, depending on the polarisation, it reflects 38% across c and 34% along c, a contrast of 4 points.", "Between 0.5 and 5 eV, a small sphere of it in water absorbs with its most prominent peak at 3.56 eV, where its cross-section for each volume is 40 μm² per μm³ and ε is −0.01 + 7.3i for the polarisation that absorbs most. The sphere's plasmon needs ε₁ near −3.5 and a small ε₂.", "From 2.68 eV to 2.85 eV, ε₁ is negative for one polarisation and positive for another, and that is the widest of several such stretches. But to count as hyperbolic it has to be larger in size than ε₂ in both, and no such range is 0.05 eV wide. Within that stretch it comes nearest at 2.73 eV, where ε is 1.3 + 14i across c and −1.6 + 17i along c.", "The remaining notes are on the crystal's structure and ground state.", "Another structure of this formula, one from our own calculations in space group R3, lies 25 meV per atom below the crystal."]}, "run_times": {"this_property": ["r²SCAN single point with independent-particle optics (8 atoms, 676 k-points, 338-point k-mesh for the optics, 95 bands, k·p interpolation between the k-points): 66 s on 4 vCPUs (AMD EPYC)."]}}